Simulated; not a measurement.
{"formula": "GdRhSi", "space_group": "Pnma", "property": "relaxed structure and formation energy", "method": {"name": "r²SCAN", "program": "dft", "known_error": "On alloys and other crystals with few anions or none in our tests, it missed measured formation enthalpies by 0.05 eV per atom and volumes by 1.5% on average. Its competing phases and elements may have used one too. Put on one zero, their energies agreed within 0.13 meV per atom in nine of ten, but about one magnetic run in fifty ended in another state."}, "notes": ["A learned potential took the relaxation's first steps, and DFT finished it. No distortion of lower symmetry was looked for, except any that an order of spins or orbitals brings, so the crystal may be unstable against one.", "The hull is built from a list of measured and predicted phases of these elements, in the same method. Most of those were relaxed by a learned potential and then loosely by DFT, which in a few left the potential's cell as it was.", "In our tests the cohesive energies of 22 transition metals missed by 0.4 eV per atom on average, and a compound carries its elements' errors in proportion.", "The states at the Fermi level are averaged over about 0.1 eV.", "The formation energy is relative to ferromagnetic hcp Gd, fcc Rh and diamond Si.", "r²SCAN can choose the wrong magnetic order in a metal."], "caution": "Some of these results are doubtful; see the notes after them.", "structure": {"cell": {"a": 7.032, "b": 4.288, "c": 7.253}, "sites": [["Gd", "4c", 0.0066, 0.25, 0.1841], ["Rh", "4c", 0.3519, 0.25, 0.9293], ["Si", "4c", 0.1988, 0.25, 0.6048]], "relaxed_in": "r²SCAN", "before_relaxation": {"source": "a calculated one from the Open Quantum Materials Database", "space_group": "Pnma", "cell": {"a": 6.985, "b": 4.292, "c": 7.375}, "sites": [["Gd", "4c", 0.0043, 0.25, 0.1883], ["Rh", "4c", 0.3474, 0.25, 0.9287], ["Si", "4c", 0.2017, 0.25, 0.6029]]}}, "values": {"formation_energy_eV_per_atom": -1.035, "energy_above_hull_meV_per_atom": 16, "cohesive_energy_eV_per_atom": 5.74, "band_gap_eV": 0.0, "states_at_fermi_level_per_eV_per_atom": 0.46, "unenhanced_sommerfeld_coefficient_mJ_per_K2_per_mol_of_atoms": 1.08, "density_g_per_cm3": 8.75, "volume_Å3_per_atom": 18.23, "magnetic_order": "antiferromagnetic", "kind_of_order_is_decided_in_this_method": false, "net_moment_μB_per_formula_unit": 0.0, "dimensions_of_bonding": 3, "is_polar": false, "nearest_neighbours_Å": {"Rh–Si": 2.45, "Gd–Rh": 2.96}, "neighbours": {"Gd": "6 Rh at 2.96 to 3.41 Å, 6 Si at 3.00 to 3.34 Å and 4 Gd (2 at 3.43 and 2 at 3.64 Å)", "Rh": "4 Si (1 at 2.45, 2 at 2.52 and 1 at 2.59 Å), 6 Gd at 2.96 to 3.41 Å and 2 Rh at 3.16 Å", "Si": "4 Rh (1 at 2.45, 2 at 2.52 and 1 at 2.59 Å) and 6 Gd at 3.00 to 3.34 Å"}, "shortest_distances_of_other_pairs_Å": {"Si–Si": 3.84}, "lowest_mixture_of_other_formulas": [{"formula": "Gd4Rh4Si3", "space_group": "C2/c", "share_of_atoms": 0.564, "formation_energy_eV_per_atom": -1.028, "structure_is_by_analogy": true}, {"formula": "GdRh2Si2", "space_group": "I4/mmm", "share_of_atoms": 0.256, "formation_energy_eV_per_atom": -1.169, "structure_is_from": "the Materials Project"}, {"formula": "Gd3RhSi3", "space_group": "C2/m", "share_of_atoms": 0.179, "formation_energy_eV_per_atom": -0.951, "structure_is_by_analogy": true}], "energy_above_that_mixture_meV_per_atom": 16}, "notes_on_the_results": {"notes": ["Another structure of this formula, one built by analogy with a form of GdCoSi, in space group P4/nmm, lies 7 meV per atom below the crystal. That structure has a formation energy of −1.042 eV per atom and 19.2 Å³ per atom, and is listed with 6 atoms in its primitive cell. On its own mesh of k-points, that structure's gap is zero in r²SCAN.", "The relaxed crystal is itself among the listed phases, one built by analogy with a form of YRhSi.", "The magnetic order is undecided, since the lowest states are too close to rank with confidence."]}, "run_times": {"relaxation_and_ground_state": ["r²SCAN single point (12 atoms, 48 k-points, spin-polarised): 26 s on 4 vCPUs (AMD EPYC).", "r²SCAN single point, 17 runs (spin-polarised): from 10 s (12 atoms, 192 k-points, light settings) to 43 s (24 atoms, 96 k-points, light settings) on 16 vCPUs (AMD EPYC), summing to 7.0 min.", "r²SCAN relaxation, 2 runs (spin-polarised, 6 steps): 22 s (12 atoms, 168 k-points) and 88 s (24 atoms, 216 k-points) on 16 vCPUs (AMD EPYC).", "r²SCAN single point with band energies (24 atoms, 216 k-points, bands at 179 k-points, spin-polarised): 2.2 min on 16 vCPUs (AMD EPYC).", "Together these used 3.0 vCPU-hours."]}}